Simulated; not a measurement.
{"series": "Wet etching by H₂O₂, keeping its O–O bond, with 3 further water molecules: MF₃–NHM(OH)₃", "what_changes": "the element M", "about": "These values are gathered from the members' own records, and the series may have further members that aren't given here. A pair of members is compared in the methods that have both. The methods disagree on it if two put it in opposite orders, each by more than any stated margin, and it's otherwise too close to tell if one is within that margin. Signs are counted likewise. A percentage is null where the mean size is within the margin. Agreement between methods doesn't show that they're right.", "quantities": [{"quantity": "the free-energy barrier at 25 °C, in kJ/mol, as the largest rise from the separate reactants, their complex or an intermediate", "methods_and_checks": ["Each cluster is a free molecule, whose name gives the bond that breaks after a dash, or as atoms 1 and 2 of its SMILES, and one step's rate isn't a film's etch rate. The functionals' values are def2-TZVPD single points by PySCF 2.15.1, in SMD water unless another continuum is named, on B3LYP-D4's structures, which a learned potential proposed, and with B3LYP-D4's vibrations. Any CCSD(T) is Psi4 1.11's DLPNO, with MP2's correction to the basis limit and ωB97M-V's solvation. The separate reactants are the cluster alone, and the etchant with its waters, each at 1 mol/L but for water, which is pure. Every method's barrier is along the path whose top is the lowest found by ωB97M-V, though it may start from a minimum beside that path, and every method's highest free energy is on that same path, which needn't be the lowest by the other methods. These calculations missed their check against measurements. ωB97M-V's barriers are 13 kJ/mol (17%) off on average for molecules in water, and order 49 of 53 clearly different pairs rightly, but its differences are about as far off as the measured ones are large. Against films' etch rates it's 27 kJ/mol (30%) off for Si, Ge and their compounds, and 44 (54%) too low for metals' oxides. It orders only 24 of 35 clear pairs of films rightly, and wrongly makes nitride faster than silica in dilute HF, and Ge slower than Si in H₂O₂.", {"for": ["SnF₃–NHSn(OH)₃", "TiF₃–NHTi(OH)₃", "ZrF₃–NHZr(OH)₃", "HfF₃–NHHf(OH)₃"], "about": "A metal starts with at most four neighbours here, fewer than it has in many solids, and so may react far more easily than its film. Its levels include its uptake of water, which is taken to be fast, so they aren't like for like with a nonmetal's. It can take up only the case's own few waters, which it shares with any second metal, so it may still have too few."}], "members": [{"member": "GeF₃–NHGe(OH)₃", "note": "Associative. Its record lists a doubt.", "ωB97M-V": 52.9, "PBE0-D3(BJ)": 51.9, "r²SCAN-D4": 49.5, "LC-ωPBE-D3(BJ)": 55.0, "ωB97M-V in C-PCM": 51.1}, {"member": "SnF₃–NHSn(OH)₃", "note": "Binding first.", "ωB97M-V": 81.8, "PBE0-D3(BJ)": 85.0, "r²SCAN-D4": 82.6, "LC-ωPBE-D3(BJ)": 88.6, "ωB97M-V in C-PCM": 86.6}, {"member": "TiF₃–NHTi(OH)₃", "note": "Binding first.", "ωB97M-V": 31.2, "PBE0-D3(BJ)": 25.3, "r²SCAN-D4": 28.9, "LC-ωPBE-D3(BJ)": 26.2, "ωB97M-V in C-PCM": 31.2}, {"member": "ZrF₃–NHZr(OH)₃", "note": "Binding first.", "ωB97M-V": 68.2, "PBE0-D3(BJ)": 58.0, "r²SCAN-D4": 57.8, "LC-ωPBE-D3(BJ)": 68.6, "ωB97M-V in C-PCM": 75.5}, {"member": "HfF₃–NHHf(OH)₃", "note": "Binding first.", "ωB97M-V": 73.0, "PBE0-D3(BJ)": 62.9, "r²SCAN-D4": 64.1, "LC-ωPBE-D3(BJ)": 73.7, "ωB97M-V in C-PCM": 79.0}], "agreement": {"margin": 4.0, "all methods": {"on_each_member's_sign": {"agree": 5, "disagree": 0}, "on_each_pair's_order": {"agree": 9, "disagree": 0, "too_close_to_tell": 1}}, "PBE0-D3(BJ) against ωB97M-V": {"on_each_member's_sign": {"agree": 5, "disagree": 0}, "on_each_pair's_order": {"agree": 10, "disagree": 0}, "mean_difference": -4.8, "mean_absolute_difference_as_percent_of_the_mean_size": 9.9, "mean_absolute_difference_in_changes_between_members_as_percent_of_their_mean_size": 29.6}, "r²SCAN-D4 against ωB97M-V": {"on_each_member's_sign": {"agree": 5, "disagree": 0}, "on_each_pair's_order": {"agree": 10, "disagree": 0}, "mean_difference": -4.84, "mean_absolute_difference_as_percent_of_the_mean_size": 8.4, "mean_absolute_difference_in_changes_between_members_as_percent_of_their_mean_size": 23.9}, "LC-ωPBE-D3(BJ) against ωB97M-V": {"on_each_member's_sign": {"agree": 5, "disagree": 0}, "on_each_pair's_order": {"agree": 10, "disagree": 0}, "mean_difference": 1.0, "mean_absolute_difference_as_percent_of_the_mean_size": 4.9, "mean_absolute_difference_in_changes_between_members_as_percent_of_their_mean_size": 20.9}, "ωB97M-V in C-PCM against ωB97M-V": {"on_each_member's_sign": {"agree": 5, "disagree": 0}, "on_each_pair's_order": {"agree": 9, "disagree": 0, "too_close_to_tell": 1}, "mean_difference": 3.26, "mean_absolute_difference_as_percent_of_the_mean_size": 6.5, "mean_absolute_difference_in_changes_between_members_as_percent_of_their_mean_size": 20.0}}}, {"quantity": "the path's highest free energy above the separate reactants at 25 °C, in kJ/mol", "methods_and_checks": ["Each cluster is a free molecule, whose name gives the bond that breaks after a dash, or as atoms 1 and 2 of its SMILES, and one step's rate isn't a film's etch rate. The functionals' values are def2-TZVPD single points by PySCF 2.15.1, in SMD water unless another continuum is named, on B3LYP-D4's structures, which a learned potential proposed, and with B3LYP-D4's vibrations. Any CCSD(T) is Psi4 1.11's DLPNO, with MP2's correction to the basis limit and ωB97M-V's solvation. The separate reactants are the cluster alone, and the etchant with its waters, each at 1 mol/L but for water, which is pure. Every method's barrier is along the path whose top is the lowest found by ωB97M-V, though it may start from a minimum beside that path, and every method's highest free energy is on that same path, which needn't be the lowest by the other methods. These calculations missed their check against measurements. ωB97M-V's barriers are 13 kJ/mol (17%) off on average for molecules in water, and order 49 of 53 clearly different pairs rightly, but its differences are about as far off as the measured ones are large. Against films' etch rates it's 27 kJ/mol (30%) off for Si, Ge and their compounds, and 44 (54%) too low for metals' oxides. It orders only 24 of 35 clear pairs of films rightly, and wrongly makes nitride faster than silica in dilute HF, and Ge slower than Si in H₂O₂.", {"for": ["SnF₃–NHSn(OH)₃", "TiF₃–NHTi(OH)₃", "ZrF₃–NHZr(OH)₃", "HfF₃–NHHf(OH)₃"], "about": "A metal starts with at most four neighbours here, fewer than it has in many solids, and so may react far more easily than its film. Its levels include its uptake of water, which is taken to be fast, so they aren't like for like with a nonmetal's. It can take up only the case's own few waters, which it shares with any second metal, so it may still have too few."}], "members": [{"member": "GeF₃–NHGe(OH)₃", "ωB97M-V": 31.1, "PBE0-D3(BJ)": 28.9, "r²SCAN-D4": 24.4, "LC-ωPBE-D3(BJ)": 36.7}, {"member": "SnF₃–NHSn(OH)₃", "ωB97M-V": -81.8, "PBE0-D3(BJ)": -68.3, "r²SCAN-D4": -104.7, "LC-ωPBE-D3(BJ)": -73.2, "ωB97M-V in C-PCM": -90.9}, {"member": "TiF₃–NHTi(OH)₃", "ωB97M-V": -51.0, "PBE0-D3(BJ)": -41.8, "r²SCAN-D4": -57.7, "LC-ωPBE-D3(BJ)": -49.4, "ωB97M-V in C-PCM": -56.6}, {"member": "ZrF₃–NHZr(OH)₃", "ωB97M-V": -126.0, "PBE0-D3(BJ)": -104.3, "r²SCAN-D4": -135.3, "LC-ωPBE-D3(BJ)": -121.1, "ωB97M-V in C-PCM": -162.9}, {"member": "HfF₃–NHHf(OH)₃", "ωB97M-V": -141.0, "PBE0-D3(BJ)": -116.7, "r²SCAN-D4": -147.1, "LC-ωPBE-D3(BJ)": -134.8, "ωB97M-V in C-PCM": -183.6}]}, {"quantity": "the free energy of the whole reaction with the neutral reagent, between separate molecules with no explicit water at 25 °C, in kJ/mol", "methods_and_checks": ["Each cluster is a free molecule, whose name gives the bond that breaks after a dash, or as atoms 1 and 2 of its SMILES, and one step's rate isn't a film's etch rate. The functionals' values are def2-TZVPD single points by PySCF 2.15.1, in SMD water unless another continuum is named, on B3LYP-D4's structures, which a learned potential proposed, and with B3LYP-D4's vibrations. Any CCSD(T) is Psi4 1.11's DLPNO, with MP2's correction to the basis limit and ωB97M-V's solvation. The separate reactants are the cluster alone, and the etchant with its waters, each at 1 mol/L but for water, which is pure.", "Against eight measured equilibria, ωB97M-V's net reactions are 28 kJ/mol (109%) too favourable for the four in which HF replaces a borate's OH, and 6 (47%) off on average for the rest."], "members": [{"member": "GeF₃–NHGe(OH)₃", "ωB97M-V": 29.6, "PBE0-D3(BJ)": 30.9, "r²SCAN-D4": 22.7, "LC-ωPBE-D3(BJ)": 36.0, "CCSD(T)": 29.0, "ωB97M-V in C-PCM": 28.1}, {"member": "SnF₃–NHSn(OH)₃", "ωB97M-V": 27.7, "PBE0-D3(BJ)": 25.8, "r²SCAN-D4": 15.1, "LC-ωPBE-D3(BJ)": 32.7, "CCSD(T)": 31.2, "ωB97M-V in C-PCM": 25.7}, {"member": "TiF₃–NHTi(OH)₃", "note": "The form of [NH2][Ti]([OH])([OH])[OH] that is used has NH₃(Ti) and O(Ti) in place of the named form's NH₂(Ti) and OH(Ti), since none was found that is clearly lower by ωB97M-V.", "ωB97M-V": -83.3, "PBE0-D3(BJ)": -79.0, "r²SCAN-D4": -94.0, "LC-ωPBE-D3(BJ)": -88.1, "CCSD(T)": -105.6, "ωB97M-V in C-PCM": -76.9}, {"member": "ZrF₃–NHZr(OH)₃", "note": "The form of [NH2][Zr]([OH])([OH])[OH] that is used has NH₃(Zr) and O(Zr) in place of the named form's NH₂(Zr) and OH(Zr), since none was found that is clearly lower by ωB97M-V.", "ωB97M-V": -64.5, "PBE0-D3(BJ)": -61.2, "r²SCAN-D4": -74.8, "LC-ωPBE-D3(BJ)": -65.0, "CCSD(T)": -85.6, "ωB97M-V in C-PCM": -50.0}, {"member": "HfF₃–NHHf(OH)₃", "ωB97M-V": -57.0, "PBE0-D3(BJ)": -50.4, "r²SCAN-D4": -61.7, "LC-ωPBE-D3(BJ)": -54.0, "CCSD(T)": -59.7, "ωB97M-V in C-PCM": -59.2}], "agreement": {"margin": 4.0, "all methods": {"on_each_member's_sign": {"agree": 5, "disagree": 0}, "on_each_pair's_order": {"agree": 8, "disagree": 1, "too_close_to_tell": 1}}, "PBE0-D3(BJ) against ωB97M-V": {"on_each_member's_sign": {"agree": 5, "disagree": 0}, "on_each_pair's_order": {"agree": 9, "disagree": 0, "too_close_to_tell": 1}, "mean_difference": 2.72, "mean_absolute_difference_as_percent_of_the_mean_size": 6.6, "mean_absolute_difference_in_changes_between_members_as_percent_of_their_mean_size": 6.3}, "r²SCAN-D4 against ωB97M-V": {"on_each_member's_sign": {"agree": 5, "disagree": 0}, "on_each_pair's_order": {"agree": 9, "disagree": 0, "too_close_to_tell": 1}, "mean_difference": -9.04, "mean_absolute_difference_as_percent_of_the_mean_size": 17.2, "mean_absolute_difference_in_changes_between_members_as_percent_of_their_mean_size": 6.2}, "LC-ωPBE-D3(BJ) against ωB97M-V": {"on_each_member's_sign": {"agree": 5, "disagree": 0}, "on_each_pair's_order": {"agree": 9, "disagree": 0, "too_close_to_tell": 1}, "mean_difference": 1.82, "mean_absolute_difference_as_percent_of_the_mean_size": 7.5, "mean_absolute_difference_in_changes_between_members_as_percent_of_their_mean_size": 8.8}, "CCSD(T) against ωB97M-V": {"on_each_member's_sign": {"agree": 5, "disagree": 0}, "on_each_pair's_order": {"agree": 9, "disagree": 0, "too_close_to_tell": 1}, "mean_difference": -8.64, "mean_absolute_difference_as_percent_of_the_mean_size": 19.2, "mean_absolute_difference_in_changes_between_members_as_percent_of_their_mean_size": 22.7}, "ωB97M-V in C-PCM against ωB97M-V": {"on_each_member's_sign": {"agree": 5, "disagree": 0}, "on_each_pair's_order": {"agree": 8, "disagree": 1, "too_close_to_tell": 1}, "mean_difference": 3.04, "mean_absolute_difference_as_percent_of_the_mean_size": 10.1, "mean_absolute_difference_in_changes_between_members_as_percent_of_their_mean_size": 13.1}}}]}